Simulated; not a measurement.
{"formula": "Zr11Co4Ga9", "space_group": "Cmmm", "property": "plasma frequency and Fermi velocity", "method": {"name": "r²SCAN", "program": "The DFT code and BoltzTraP2 26.3.1", "known_error": "In our tests on 28 metals, its plasma frequencies missed the measured ones by 13% in the median and were mostly too high, most of all in the magnets Fe and FeSn, at 1.7 and 2.6 times the measured."}, "notes": ["BoltzTraP2 interpolated the bands from 1557 irreducible k-points. The sums over the Fermi surface are at 300 K, without spin–orbit coupling. The plasma frequency is Drude's, unscreened. All electrons are taken to have one mean free path λ, which isn't calculated. Correlations that make electrons heavier are left out.", "The remaining notes are on the crystal's structure and ground state.", "r²SCAN puts the magnetic metals Cr, Fe and Co too low in energy beside many of their compounds, so one that has been made can seem unstable, most of all where that element is among its competing phases."], "values": {"plasma_frequency_eV": 2.4, "rms_fermi_velocity_1e5_m_per_s": 3.08, "resistivity_times_mean_free_path_1e-16_ohm_m2": 28.4, "lowest_plasma_frequency_eV": 1.23, "highest_plasma_frequency_eV": 3.53, "resistivity_times_mean_free_path_along_best_axis_1e-16_ohm_m2": 13.9, "resistivity_times_mean_free_path_along_worst_axis_1e-16_ohm_m2": 89.0}, "structure": {"cell": {"a": 13.017, "b": 19.721, "c": 3.276}, "sites": [["Zr", "2a", 0, 0, 0], ["Zr", "4g", 0.3133, 0, 0], ["Zr", "4i", 0, 0.1598, 0], ["Zr", "4i", 0, 0.3767, 0], ["Zr", "8p", 0.238, 0.1717, 0], ["Co", "8q", 0.1567, 0.397, 0.5], ["Ga", "2c", 0.5, 0, 0.5], ["Ga", "8q", 0.1034, 0.2665, 0.5], ["Ga", "8q", 0.1476, 0.0704, 0.5]], "relaxed_in": "r²SCAN", "starting_structure": "a calculated one from the Alexandria database"}, "ground_state": {"method": "r²SCAN", "program": "dft", "energy_above_hull_meV_per_atom": 71, "magnetic_order": "none"}, "notes_on_the_results": {"notes": ["The plasma frequency is 3.53 eV along c, 1.83 along a and 1.23 along b, with a root mean square of 2.40. On their own k-mesh, these sums have 0.41 states per eV and atom at the Fermi level.", "The resistivity times λ is 13.9 × 10⁻¹⁶ Ω m² along c, 44.5 along a and 89.0 along b, with a harmonic mean of 28.4."]}, "run_times": {"this_property": ["r²SCAN single point with band energies, 10 runs (24 atoms, 108 k-points): from 25 s (bands at 99 k-points) to 3.2 min (bands at 779 k-points) on 16 vCPUs, summing to 17 min.", "BoltzTraP2, band interpolation and Boltzmann transport, 5 runs (24 atoms, 14 bands): from 3 s (36 irreducible k-points) to 19 s (1,557 irreducible k-points) on 4 vCPUs (AMD EPYC), summing to 36 s.", "Together these used 4.7 vCPU-hours."]}}